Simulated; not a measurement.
{"material": "amorphous Ti₀.₈Nb₀.₂O₂.₁ on SiGe₃", "family": "amorphous insulators on silicon, germanium and other cubic channels", "design": {"channel": "SiGe3", "host": "Ti", "guest": "Nb", "share": 0.2, "nitrogen": 0}, "what": "one periodic stack of amorphous Ti₀.₈Nb₀.₂O₂.₁ and SiGe₃(001), with two interfaces", "formula": "Nb8Ti32Ge64O100Si24", "method": "A stack is periodic, with two abrupt interfaces on SiGe₃(001), and has no native oxide, interlayer, hydrogen or fixed charge. The insulator has just enough extra anions to take the electrons of the faces' cut bonds. The channel is an unstrained, ordered cell of eight atoms, and not a random alloy. The insulator was melted and quenched between the faces by the learned potential PET-MAD, with every mass set to 25 u, under restraints that keep the channel whole, its back bonds free of anions, the anions apart and the film unpolarised. Then r²SCAN relaxed it for up to about eight steps at one k-point, with the channel's inner planes held, and lined up the two sides by the potentials at their atoms. The insulator's edges are medians over 6 cells of the glass alone, which PET-MAD quenched and r²SCAN relaxed. They are from PBE0 with 1/ε∞ of exact exchange, in one snapshot of PET-MAD's zero-point and 300 K vibrations. The channel's edges are HSE06's at r²SCAN's lattice, with the valence edge raised as spin–orbit coupling raises r²SCAN's. The code is our DFT code, but for the channel's lattice and spin–orbit shift and the glass's ε∞, which are VASP's.", "check_against_measurements": {"summary": "This method failed its check, against internal photoemission from one group on 12 channels and photoemission from seven groups on silicon. Between channels, a change in the insulator's conduction edge over the channel's valence edge was 0.68 eV off (root mean square), where 0.5 was allowed and predicting no change gives 0.70. A change of insulator was 0.69 eV off for electrons, against 0.64, and 0.87 for holes, against 0.92. Without silica, both were about twice as far off as predicting no change. Against internal photoemission, the conduction edges of insulators other than silica lay 0.5 eV too low on silicon, on average, and 0.5 eV too high on germanium. Barriers for holes were 0.7 eV too high on average, and Al₂O₃'s and HfO₂'s on silicon 0.9 to 2.3 eV too high. Nine of the alloy channels weren't compared, SiGe among them. The channel's gap, which the barrier for electrons subtracts, is unchecked, as are the density, the permittivity and the bonds.", "properties": {}}, "caveats": ["The potential feels no long-range field, and it sets where the ions near the interface end up, and so the interface's dipole. Melting eight pairs again in r²SCAN moved their mean barriers by up to 0.7 eV, and the standard errors leave that out.", "A stack has a gap if r²SCAN gives it over 0.3 eV at its one k-point. The others are averaged in, and the mean is unsound if they are the majority.", "By our own rule, a cell is partly crystallised if its cations' strongest Bragg peak is over half a perfect crystal's. Glassy ones have 0.15 to 0.4 of it, and some lie between.", "The hybrid's gaps of these glasses can miss those of real films by about 2 eV either way. Silica's is 9.9 eV against a measured 8.9 (Afanas'ev and Stesmans, 2000)."], "this_stack": {"electron_barrier_ev": 0.406, "hole_barrier_ev": 3.448, "r2scan_gap_at_one_k_point_ev": 0.502}, "mean_of_all_stacks": {"electron_barrier_ev": 0.629, "hole_barrier_ev": 3.224, "percent_with_a_gap": 100.0}, "partly_crystallised": false, "strongest_bragg_peak_of_the_cations": 0.212, "mean_atom_of_the_channel_faces": {"bonds_to_insulator_anions": 2.125, "bonds_to_insulator_cations": 0.0, "bonds_along_the_face": 0.0, "share_with_under_four_bonds": 0.0}, "largest_force_left_ev_angstrom": 0.166, "quench_ps": 13.8, "structure_from_learned_potential": {"lattice_angstrom": [[11.229, 0.0, 0.0], [0.0, 11.229, 0.0], [0.0, 0.0, 32.808]], "sites_fractional": [["Ge", 0.9799, 0.9929, 0.4221], ["Ge", 0.2734, 0.2822, 0.4252], ["Ge", 0.9876, 0.4634, 0.4262], ["Ge", 0.2518, 0.7515, 0.4309], ["Ge", 0.4741, 0.9702, 0.4298], ["Ge", 0.7647, 0.2566, 0.4283], ["Ge", 0.4835, 0.4954, 0.4332], ["Ge", 0.7787, 0.7752, 0.4279], ["Ge", 0.3759, 0.1227, 0.3872], ["Ge", 0.3717, 0.6252, 0.3859], ["Ge", 0.8636, 0.1234, 0.3797], ["Ge", 0.8785, 0.6196, 0.3874], ["Si", 0.1299, 0.376, 0.3805], ["Si", 0.1327, 0.8795, 0.3862], ["Si", 0.6247, 0.3814, 0.3898], ["Si", 0.6251, 0.8745, 0.3865], ["Si", 0.2498, 0.0028, 0.3435], ["Si", 0.2508, 0.5026, 0.3419], ["Si", 0.7415, 0.9946, 0.3416], ["Si", 0.7478, 0.4997, 0.3449], ["Ge", 0.001, 0.2489, 0.3415], ["Ge", 0.0044, 0.7514, 0.3447], ["Ge", 0.5038, 0.2529, 0.3453], ["Ge", 0.5018, 0.7491, 0.344], ["Ge", 0.1264, 0.1236, 0.2995], ["Ge", 0.3736, 0.3764, 0.2995], ["Ge", 0.1264, 0.6236, 0.2995], ["Ge", 0.3736, 0.8764, 0.2995], ["Ge", 0.6264, 0.1236, 0.2995], ["Ge", 0.8736, 0.3764, 0.2995], ["Ge", 0.6264, 0.6236, 0.2995], ["Ge", 0.8736, 0.8764, 0.2995], ["Ge", 0.0014, 0.9986, 0.2557], ["Ge", 0.2486, 0.2514, 0.2557], ["Ge", 0.0014, 0.4986, 0.2557], ["Ge", 0.2486, 0.7514, 0.2557], ["Ge", 0.5014, 0.9986, 0.2557], ["Ge", 0.7486, 0.2514, 0.2557], ["Ge", 0.5014, 0.4986, 0.2557], ["Ge", 0.7486, 0.7514, 0.2557], ["Ge", 0.3736, 0.1236, 0.213], ["Ge", 0.3736, 0.6236, 0.213], ["Ge", 0.8736, 0.1236, 0.213], ["Ge", 0.8736, 0.6236, 0.213], ["Si", 0.1264, 0.3764, 0.213], ["Si", 0.1264, 0.8764, 0.213], ["Si", 0.6264, 0.3764, 0.213], ["Si", 0.6264, 0.8764, 0.213], ["Si", 0.2486, 0.9986, 0.1711], ["Si", 0.2486, 0.4986, 0.1711], ["Si", 0.7486, 0.9986, 0.1711], ["Si", 0.7486, 0.4986, 0.1711], ["Ge", 0.0014, 0.2514, 0.1711], ["Ge", 0.0014, 0.7514, 0.1711], ["Ge", 0.5014, 0.2514, 0.1711], ["Ge", 0.5014, 0.7514, 0.1711], ["Ge", 0.1264, 0.1236, 0.1283], ["Ge", 0.3736, 0.3764, 0.1283], ["Ge", 0.1264, 0.6236, 0.1283], ["Ge", 0.3736, 0.8764, 0.1283], ["Ge", 0.6264, 0.1236, 0.1283], ["Ge", 0.8736, 0.3764, 0.1283], ["Ge", 0.6264, 0.6236, 0.1283], ["Ge", 0.8736, 0.8764, 0.1283], ["Ge", 0.0081, 0.9964, 0.086], ["Ge", 0.2513, 0.2459, 0.081], ["Ge", 0.0058, 0.5017, 0.0811], ["Ge", 0.2476, 0.7486, 0.0843], ["Ge", 0.4976, 0.0039, 0.0844], ["Ge", 0.7436, 0.2567, 0.0874], ["Ge", 0.4949, 0.5049, 0.0841], ["Ge", 0.7503, 0.746, 0.0841], ["Ge", 0.3803, 0.1183, 0.0341], ["Ge", 0.343, 0.5991, 0.0405], ["Ge", 0.8731, 0.1257, 0.0514], ["Ge", 0.8726, 0.6233, 0.0372], ["Si", 0.136, 0.378, 0.0369], ["Si", 0.1263, 0.8748, 0.0408], ["Si", 0.6288, 0.3839, 0.0444], ["Si", 0.6225, 0.8759, 0.046], ["Si", 0.2646, 0.9678, 0.9962], ["Si", 0.2693, 0.3778, 0.9802], ["Si", 0.7626, 0.9923, 0.0116], ["Si", 0.7588, 0.4804, 0.9982], ["Ge", 0.9662, 0.2696, 0.0054], ["Ge", 0.9686, 0.786, 0.9967], ["Ge", 0.5234, 0.2645, 0.9946], ["Ge", 0.4688, 0.7573, 0.0127], ["O", 0.4326, 0.8548, 0.7335], ["O", 0.0104, 0.8979, 0.8839], ["Nb", 0.0596, 0.9887, 0.7485], ["Ti", 0.1646, 0.4599, 0.899], ["Ti", 0.7344, 0.7048, 0.7529], ["O", 0.263, 0.5068, 0.8599], ["O", 0.7737, 0.1616, 0.5524], ["O", 0.2498, 0.2519, 0.5515], ["O", 0.6699, 0.6102, 0.8701], ["O", 0.7481, 0.725, 0.4775], ["O", 0.4488, 0.2591, 0.6129], ["O", 0.6161, 0.7053, 0.6202], ["O", 0.7717, 0.0957, 0.7909], ["O", 0.2074, 0.4885, 0.5261], ["O", 0.8817, 0.8865, 0.4437], ["O", 0.7694, 0.3203, 0.7744], ["O", 0.6365, 0.9698, 0.5617], ["O", 0.4414, 0.3513, 0.8815], ["O", 0.1837, 0.0086, 0.7042], ["O", 0.4716, 0.6693, 0.8905], ["O", 0.4517, 0.5002, 0.6312], ["O", 0.5946, 0.1675, 0.742], ["O", 0.7708, 0.5683, 0.7159], ["O", 0.5229, 0.5921, 0.5571], ["O", 0.1573, 0.1202, 0.7908], ["Ti", 0.6248, 0.4971, 0.5256], ["Nb", 0.7198, 0.4127, 0.701], ["O", 0.8202, 0.7663, 0.6697], ["O", 0.9501, 0.2447, 0.8286], ["O", 0.368, 0.008, 0.5614], ["Ti", 0.4129, 0.6809, 0.5197], ["O", 0.0064, 0.2688, 0.5295], ["Ti", 0.386, 0.7701, 0.9252], ["O", 0.0531, 0.4608, 0.4754], ["O", 0.5078, 0.7056, 0.962], ["O", 0.1997, 0.015, 0.9554], ["O", 0.9806, 0.7675, 0.9439], ["O", 0.6059, 0.7162, 0.7026], ["Ti", 0.612, 0.1169, 0.6902], ["O", 0.4555, 0.0447, 0.6807], ["O", 0.4839, 0.817, 0.5197], ["Ti", 0.7969, 0.9683, 0.5718], ["Nb", 0.847, 0.8662, 0.8934], ["O", 0.4326, 0.7623, 0.8114], ["Ti", 0.8075, 0.6272, 0.8322], ["O", 0.8426, 0.3648, 0.9858], ["O", 0.6228, 0.3697, 0.5689], ["O", 0.3618, 0.8599, 0.9845], ["Ti", 0.8094, 0.3258, 0.8313], ["O", 0.727, 0.7835, 0.9266], ["Ti", 0.2916, 0.2053, 0.7705], ["O", 0.263, 0.129, 0.6286], ["O", 0.7775, 0.0873, 0.7022], ["Ti", 0.8187, 0.9304, 0.6754], ["O", 0.8458, 0.9831, 0.6255], ["Ti", 0.6334, 0.6551, 0.9234], ["O", 0.7688, 0.5568, 0.5359], ["Ti", 0.5543, 0.3684, 0.6212], ["O", 0.5695, 0.1231, 0.8788], ["Ti", 0.3537, 0.1629, 0.5776], ["O", 0.9291, 0.0072, 0.539], ["Ti", 0.4377, 0.0211, 0.8685], ["O", 0.2294, 0.7415, 0.9223], ["O", 0.1198, 0.0823, 0.8703], ["O", 0.5065, 0.1689, 0.5401], ["Ti", 0.3629, 0.3999, 0.8359], ["O", 0.8818, 0.3532, 0.4414], ["O", 0.6977, 0.5422, 0.9585], ["O", 0.4121, 0.3795, 0.9867], ["O", 0.2276, 0.2482, 0.9639], ["O", 0.2251, 0.3164, 0.813], ["Nb", 0.3684, 0.9038, 0.7845], ["O", 0.2334, 0.4815, 0.9488], ["Ti", 0.5841, 0.2757, 0.887], ["Ti", 0.081, 0.7297, 0.8967], ["O", 0.7074, 0.8673, 0.759], ["O", 0.7698, 0.2799, 0.8907], ["O", 0.363, 0.8681, 0.4436], ["Ti", 0.1271, 0.9263, 0.8367], ["O", 0.6543, 0.6486, 0.7968], ["O", 0.6122, 0.2682, 0.9464], ["Ti", 0.7056, 0.6565, 0.6622], ["O", 0.4587, 0.5127, 0.8135], ["O", 0.6346, 0.3249, 0.8329], ["O", 0.9862, 0.1427, 0.7427], ["O", 0.6317, 0.3668, 0.4927], ["Ti", 0.6447, 0.238, 0.528], ["O", 0.2028, 0.8883, 0.7753], ["Ti", 0.8348, 0.182, 0.7444], ["O", 0.3671, 0.067, 0.762], ["Ti", 0.5091, 0.8469, 0.686], ["O", 0.5293, 0.023, 0.4765], ["O", 0.2802, 0.244, 0.7155], ["O", 0.7092, 0.0902, 0.9797], ["O", 0.1472, 0.7713, 0.8469], ["O", 0.6918, 0.4832, 0.6488], ["O", 0.1972, 0.2516, 0.4704], ["O", 0.893, 0.7115, 0.8688], ["Nb", 0.2971, 0.1069, 0.682], ["O", 0.8148, 0.8097, 0.5619], ["Nb", 0.91, 0.1485, 0.5107], ["O", 0.3792, 0.3831, 0.4468], ["O", 0.8659, 0.6854, 0.7827], ["O", 0.5132, 0.5681, 0.4818], ["Nb", 0.7942, 0.176, 0.9364], ["O", 0.4112, 0.7749, 0.6499], ["O", 0.6445, 0.9438, 0.674], ["O", 0.6234, 0.2676, 0.666], ["Ti", 0.156, 0.3374, 0.515], ["O", 0.9986, 0.6772, 0.5174], ["O", 0.3038, 0.9643, 0.8393], ["Ti", 0.5031, 0.981, 0.531], ["O", 0.5244, 0.9811, 0.816], ["O", 0.9948, 0.0911, 0.4645], ["O", 0.857, 0.4749, 0.8364], ["Nb", 0.4523, 0.6539, 0.6096], ["Ti", 0.1045, 0.2151, 0.8365], ["O", 0.3355, 0.6928, 0.5715], ["O", 0.5829, 0.4105, 0.7365], ["O", 0.7535, 0.8921, 0.8472], ["Ti", 0.8398, 0.699, 0.523], ["Ti", 0.5869, 0.2999, 0.7761], ["O", 0.3412, 0.1305, 0.8969], ["O", 0.1173, 0.6555, 0.4395], ["O", 0.8176, 0.0363, 0.9099], ["O", 0.952, 0.1904, 0.9563], ["O", 0.4485, 0.9063, 0.9054], ["O", 0.9508, 0.9207, 0.7137], ["Ti", 0.2003, 0.1457, 0.919], ["O", 0.845, 0.3113, 0.7033], ["O", 0.7565, 0.1826, 0.4778], ["Ti", 0.1258, 0.6029, 0.4939], ["O", 0.0009, 0.9439, 0.8001], ["O", 0.1352, 0.2976, 0.8893], ["O", 0.0508, 0.5684, 0.8977], ["Ti", 0.519, 0.6453, 0.8339], ["Ti", 0.687, 0.9661, 0.802], ["O", 0.4312, 0.2808, 0.7939], ["O", 0.8601, 0.9036, 0.992], ["O", 0.2783, 0.6941, 0.4859]]}, "structure_after_r2scan": {"lattice_angstrom": [[11.229, 0.0, 0.0], [0.0, 11.229, 0.0], [0.0, 0.0, 32.808]], "sites_fractional": [["Ge", 0.9789, 0.9933, 0.421], ["Ge", 0.2746, 0.2814, 0.4231], ["Ge", 0.9895, 0.4622, 0.4245], ["Ge", 0.2535, 0.7507, 0.4281], ["Ge", 0.4756, 0.9716, 0.4274], ["Ge", 0.7657, 0.2589, 0.426], ["Ge", 0.483, 0.4944, 0.4306], ["Ge", 0.7801, 0.774, 0.4266], ["Ge", 0.3766, 0.123, 0.386], ["Ge", 0.3732, 0.6253, 0.3845], ["Ge", 0.8644, 0.1235, 0.379], ["Ge", 0.8797, 0.6192, 0.3871], ["Si", 0.131, 0.3757, 0.3798], ["Si", 0.1318, 0.8807, 0.3866], ["Si", 0.6256, 0.3819, 0.389], ["Si", 0.6271, 0.8744, 0.3864], ["Si", 0.2493, 0.0019, 0.3429], ["Si", 0.2514, 0.5027, 0.341], ["Si", 0.7421, 0.9949, 0.3409], ["Si", 0.7491, 0.5001, 0.3441], ["Ge", 0.0017, 0.2493, 0.3407], ["Ge", 0.0048, 0.7526, 0.3444], ["Ge", 0.5042, 0.254, 0.3443], ["Ge", 0.5034, 0.7503, 0.343], ["Ge", 0.1264, 0.1236, 0.2995], ["Ge", 0.3736, 0.3764, 0.2995], ["Ge", 0.1264, 0.6236, 0.2995], ["Ge", 0.3736, 0.8764, 0.2995], ["Ge", 0.6264, 0.1236, 0.2995], ["Ge", 0.8736, 0.3764, 0.2995], ["Ge", 0.6264, 0.6236, 0.2995], ["Ge", 0.8736, 0.8764, 0.2995], ["Ge", 0.0014, 0.9986, 0.2557], ["Ge", 0.2486, 0.2514, 0.2557], ["Ge", 0.0014, 0.4986, 0.2557], ["Ge", 0.2486, 0.7514, 0.2557], ["Ge", 0.5014, 0.9986, 0.2557], ["Ge", 0.7486, 0.2514, 0.2557], ["Ge", 0.5014, 0.4986, 0.2557], ["Ge", 0.7486, 0.7514, 0.2557], ["Ge", 0.3736, 0.1236, 0.213], ["Ge", 0.3736, 0.6236, 0.213], ["Ge", 0.8736, 0.1236, 0.213], ["Ge", 0.8736, 0.6236, 0.213], ["Si", 0.1264, 0.3764, 0.213], ["Si", 0.1264, 0.8764, 0.213], ["Si", 0.6264, 0.3764, 0.213], ["Si", 0.6264, 0.8764, 0.213], ["Si", 0.2486, 0.9986, 0.1711], ["Si", 0.2486, 0.4986, 0.1711], ["Si", 0.7486, 0.9986, 0.1711], ["Si", 0.7486, 0.4986, 0.1711], ["Ge", 0.0014, 0.2514, 0.1711], ["Ge", 0.0014, 0.7514, 0.1711], ["Ge", 0.5014, 0.2514, 0.1711], ["Ge", 0.5014, 0.7514, 0.1711], ["Ge", 0.1264, 0.1236, 0.1283], ["Ge", 0.3736, 0.3764, 0.1283], ["Ge", 0.1264, 0.6236, 0.1283], ["Ge", 0.3736, 0.8764, 0.1283], ["Ge", 0.6264, 0.1236, 0.1283], ["Ge", 0.8736, 0.3764, 0.1283], ["Ge", 0.6264, 0.6236, 0.1283], ["Ge", 0.8736, 0.8764, 0.1283], ["Ge", 0.0067, 0.9984, 0.0863], ["Ge", 0.2513, 0.2446, 0.0809], ["Ge", 0.0047, 0.5013, 0.0814], ["Ge", 0.2488, 0.748, 0.0845], ["Ge", 0.499, 0.0025, 0.0839], ["Ge", 0.7438, 0.2561, 0.0865], ["Ge", 0.4935, 0.5053, 0.0838], ["Ge", 0.7488, 0.746, 0.0842], ["Ge", 0.3788, 0.1153, 0.033], ["Ge", 0.3408, 0.5981, 0.0389], ["Ge", 0.8702, 0.1217, 0.0493], ["Ge", 0.8694, 0.6212, 0.0374], ["Si", 0.1328, 0.375, 0.0371], ["Si", 0.126, 0.8759, 0.0419], ["Si", 0.6256, 0.3834, 0.043], ["Si", 0.6234, 0.8748, 0.044], ["Si", 0.2618, 0.9648, 0.9958], ["Si", 0.2585, 0.3761, 0.9791], ["Si", 0.7663, 0.986, 0.0086], ["Si", 0.7563, 0.4787, 0.9971], ["Ge", 0.9621, 0.2661, 0.0035], ["Ge", 0.9712, 0.7827, 0.0001], ["Ge", 0.5148, 0.2658, 0.9939], ["Ge", 0.4673, 0.7559, 0.0126], ["O", 0.4236, 0.8505, 0.7325], ["O", 0.9929, 0.8949, 0.8885], ["Nb", 0.05, 0.9831, 0.7478], ["Ti", 0.1543, 0.4575, 0.8971], ["Ti", 0.7222, 0.7085, 0.7519], ["O", 0.2587, 0.5023, 0.859], ["O", 0.7762, 0.1856, 0.5506], ["O", 0.2524, 0.2474, 0.5508], ["O", 0.6604, 0.6132, 0.8684], ["O", 0.7516, 0.7231, 0.4768], ["O", 0.4481, 0.2543, 0.6127], ["O", 0.6124, 0.7033, 0.6183], ["O", 0.76, 0.0997, 0.7885], ["O", 0.2178, 0.4853, 0.5225], ["O", 0.8847, 0.8832, 0.4423], ["O", 0.7586, 0.3237, 0.7709], ["O", 0.6466, 0.9705, 0.5569], ["O", 0.4342, 0.3436, 0.879], ["O", 0.1723, 0.9995, 0.7023], ["O", 0.4651, 0.6632, 0.891], ["O", 0.4472, 0.4989, 0.628], ["O", 0.5833, 0.1628, 0.7394], ["O", 0.762, 0.5691, 0.7163], ["O", 0.5228, 0.5969, 0.5551], ["O", 0.1461, 0.1168, 0.79], ["Ti", 0.6217, 0.4979, 0.5233], ["Nb", 0.7143, 0.4125, 0.702], ["O", 0.8165, 0.7634, 0.6663], ["O", 0.9408, 0.2481, 0.8246], ["O", 0.371, 0.0037, 0.5602], ["Ti", 0.414, 0.6836, 0.5168], ["O", 0.011, 0.2671, 0.5271], ["Ti", 0.3784, 0.7677, 0.9252], ["O", 0.0575, 0.4554, 0.4739], ["O", 0.5072, 0.7051, 0.9613], ["O", 0.1958, 0.0101, 0.9546], ["O", 0.0014, 0.7399, 0.9498], ["O", 0.6008, 0.7187, 0.7008], ["Ti", 0.607, 0.1145, 0.6874], ["O", 0.4504, 0.0382, 0.6796], ["O", 0.4872, 0.8186, 0.5161], ["Ti", 0.8019, 0.9493, 0.5704], ["Nb", 0.8281, 0.8742, 0.89], ["O", 0.4183, 0.7598, 0.8117], ["Ti", 0.7969, 0.633, 0.8311], ["O", 0.8388, 0.363, 0.983], ["O", 0.6129, 0.3728, 0.5672], ["O", 0.3578, 0.8567, 0.9828], ["Ti", 0.7983, 0.3274, 0.8287], ["O", 0.7194, 0.7883, 0.9247], ["Ti", 0.2799, 0.2024, 0.7689], ["O", 0.2625, 0.122, 0.6292], ["O", 0.7709, 0.0864, 0.7003], ["Ti", 0.813, 0.9268, 0.6734], ["O", 0.8487, 0.9779, 0.6243], ["Ti", 0.6278, 0.6547, 0.9231], ["O", 0.7705, 0.5465, 0.533], ["Ti", 0.551, 0.367, 0.6199], ["O", 0.5612, 0.1187, 0.8756], ["Ti", 0.3537, 0.1574, 0.5773], ["O", 0.9179, 0.0076, 0.5367], ["Ti", 0.4256, 0.0207, 0.8674], ["O", 0.2268, 0.736, 0.9187], ["O", 0.1068, 0.0801, 0.8695], ["O", 0.507, 0.1666, 0.5407], ["Ti", 0.3557, 0.3963, 0.8344], ["O", 0.8819, 0.3545, 0.4409], ["O", 0.6975, 0.5419, 0.9567], ["O", 0.4031, 0.376, 0.982], ["O", 0.2162, 0.2468, 0.9615], ["O", 0.2163, 0.3122, 0.8121], ["Nb", 0.3592, 0.8992, 0.7831], ["O", 0.2178, 0.4787, 0.9474], ["Ti", 0.5771, 0.2704, 0.8855], ["Ti", 0.0662, 0.7268, 0.8986], ["O", 0.6942, 0.8732, 0.7555], ["O", 0.7602, 0.2828, 0.8882], ["O", 0.3634, 0.8699, 0.4398], ["Ti", 0.1179, 0.9275, 0.8358], ["O", 0.6422, 0.6564, 0.7959], ["O", 0.6058, 0.263, 0.9448], ["Ti", 0.7, 0.6552, 0.6608], ["O", 0.456, 0.5085, 0.813], ["O", 0.6258, 0.316, 0.83], ["O", 0.9797, 0.138, 0.7403], ["O", 0.6275, 0.368, 0.4907], ["Ti", 0.643, 0.24, 0.526], ["O", 0.1925, 0.8845, 0.7745], ["Ti", 0.8294, 0.1825, 0.742], ["O", 0.3517, 0.0632, 0.7578], ["Ti", 0.5021, 0.8494, 0.6844], ["O", 0.5243, 0.0273, 0.475], ["O", 0.2657, 0.2393, 0.7141], ["O", 0.7114, 0.0843, 0.9766], ["O", 0.1333, 0.7772, 0.8476], ["O", 0.6848, 0.482, 0.6495], ["O", 0.2031, 0.2466, 0.4693], ["O", 0.8816, 0.715, 0.8685], ["Nb", 0.2892, 0.0986, 0.6828], ["O", 0.8195, 0.7924, 0.5625], ["Nb", 0.9056, 0.1539, 0.509], ["O", 0.3793, 0.383, 0.4447], ["O", 0.8544, 0.6926, 0.7816], ["O", 0.5125, 0.569, 0.4795], ["Nb", 0.788, 0.1796, 0.935], ["O", 0.4086, 0.7752, 0.6481], ["O", 0.6404, 0.9426, 0.67], ["O", 0.6212, 0.2664, 0.665], ["Ti", 0.1608, 0.3344, 0.5128], ["O", 0.0017, 0.6709, 0.5145], ["O", 0.2934, 0.9676, 0.8369], ["Ti", 0.506, 0.9829, 0.5288], ["O", 0.51, 0.9814, 0.8123], ["O", 0.9902, 0.0923, 0.4637], ["O", 0.8417, 0.4785, 0.8323], ["Nb", 0.4482, 0.6535, 0.6072], ["Ti", 0.0938, 0.2137, 0.8353], ["O", 0.335, 0.6965, 0.5689], ["O", 0.5715, 0.4053, 0.734], ["O", 0.7389, 0.8901, 0.8424], ["Ti", 0.8433, 0.6878, 0.5209], ["Ti", 0.577, 0.294, 0.7738], ["O", 0.3296, 0.1269, 0.8959], ["O", 0.1233, 0.644, 0.4366], ["O", 0.8057, 0.0448, 0.9041], ["O", 0.9478, 0.1904, 0.9529], ["O", 0.4395, 0.902, 0.9024], ["O", 0.9398, 0.9146, 0.7139], ["Ti", 0.1883, 0.1408, 0.9191], ["O", 0.8403, 0.3103, 0.7014], ["O", 0.7528, 0.1829, 0.4753], ["Ti", 0.1309, 0.5974, 0.491], ["O", 0.9893, 0.9427, 0.7997], ["O", 0.1244, 0.2958, 0.8872], ["O", 0.0411, 0.5653, 0.8922], ["Ti", 0.5088, 0.6436, 0.8345], ["Ti", 0.6727, 0.9705, 0.7985], ["O", 0.4208, 0.2772, 0.7913], ["O", 0.8643, 0.8996, 0.9869], ["O", 0.2797, 0.6969, 0.4835]]}, "definitions": "The barrier for holes is the channel's valence edge less the insulator's, and that for electrons is the insulator's conduction edge less the channel's. By our own rule, the glass's valence edge passes over one filled level for every 20 anions, which in oxides usually puts it 0.2 to 0.7 eV under the highest, and with nitrogen can put it further. Its conduction edge passes over up to as many empty levels that are spread over fewer than ten atoms.", "run_times": ["r²SCAN and HSE06 on the channel's crystal in our DFT code (8 atoms): 227 s on 16 vCPUs (AMD EPYC).", "melt, quench and vibrations of the glass with PET-MAD, 6 runs (93 atoms): 1,350 to 1,424 s each on 4 vCPUs (AMD EPYC).", "r²SCAN relaxation of the glass in our DFT code, 6 runs (93 atoms): 85 to 488 s each on 16 vCPUs (AMD EPYC, Intel Xeon).", "levels of the glass in our DFT code, once with HSE06 and twice with dielectric-dependent PBE0, 6 runs (93 atoms): 209 to 400 s each on 16 vCPUs (AMD EPYC, Intel Xeon).", "melt and quench of the insulator on the channel with PET-MAD, 10 runs (228 atoms): 442 to 1,619 s each on 16 vCPUs (AMD EPYC, Intel Xeon).", "r²SCAN relaxation of the stack in our DFT code, 10 runs (228 atoms): 303 to 795 s each on 16 vCPUs (Intel Xeon)."]}